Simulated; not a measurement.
{"formula": "LaRuAl5", "space_group": "P4/mmm", "property": "relaxed structure and formation energy", "method": {"name": "r²SCAN", "program": "dft", "known_error": "On alloys and other crystals with few anions or none in our tests, it missed measured formation enthalpies by 0.05 eV per atom and volumes by 1.5% on average. Its competing phases and elements may have used any of our builds. Put on one zero, their energies agreed within 0.13 meV per atom in nine of ten, but about one magnetic run in fifty ended in another state."}, "notes": ["A learned potential took the relaxation's first steps, and DFT finished it. No distortion of lower symmetry was looked for, except any that an order of spins or orbitals brings, so the crystal may be unstable against one.", "The hull is built from a list of measured and predicted phases of these elements, in the same method. Most of those were relaxed by a learned potential and then loosely by DFT, which in a few left the potential's cell as it was.", "In our tests the cohesive energies of 22 transition metals missed by 0.4 eV per atom on average, and a compound carries its elements' errors in proportion.", "The states at the Fermi level are averaged over about 0.1 eV.", "A label such as Al1 counts that element's sites, in the structure's order.", "The formation energy is relative to double hcp La, hcp Ru and fcc Al.", "Our list of phases has no other structure of this formula, so none was compared."], "values": {"formation_energy_eV_per_atom": -0.471, "energy_above_hull_meV_per_atom": 133, "cohesive_energy_eV_per_atom": 4.5, "band_gap_eV": 0.0, "states_at_fermi_level_per_eV_per_atom": 0.33, "unenhanced_sommerfeld_coefficient_mJ_per_K2_per_mol_of_atoms": 0.78, "density_g_per_cm3": 4.56, "volume_Å3_per_atom": 19.48, "magnetic_order": "none", "dimensions_of_bonding": 3, "is_polar": false, "nearest_neighbours_Å": {"Ru–Al": 2.55, "La–Al": 3.09}, "neighbours": {"La": "12 Al (4 at 3.09 and 8 at 3.14 Å) and 2 Ru at 3.57 Å", "Ru": "8 Al at 2.55 Å and 2 La at 3.57 Å", "Al1": "4 La at 3.09 Å and 8 Al at 3.14 Å [cuboctahedron]", "Al2": "2 Ru at 2.55 Å, 7 Al (1 at 2.63, 4 at 3.09 and 2 at 3.14 Å) and 2 La at 3.14 Å"}, "lowest_mixture_of_other_formulas": [{"formula": "LaAl3", "space_group": "P6_3/mmc", "share_of_atoms": 0.571, "formation_energy_eV_per_atom": -0.481, "structure_is_from": "the Materials Project"}, {"formula": "RuAl2", "space_group": "Fddd", "share_of_atoms": 0.429, "formation_energy_eV_per_atom": -0.769, "structure_is_from": "the Materials Project"}], "energy_above_that_mixture_meV_per_atom": 133}, "structure": {"cell": {"a": 4.368, "c": 7.149}, "sites": [["La", "1a", 0, 0, 0], ["Ru", "1b", 0, 0, 0.5], ["Al", "1c", 0.5, 0.5, 0], ["Al", "4i", 0, 0.5, 0.316]], "relaxed_in": "r²SCAN", "before_relaxation": {"source": "a calculated one from the Open Quantum Materials Database", "space_group": "P4/mmm", "cell": {"a": 4.378, "c": 7.183}, "sites": [["La", "1a", 0, 0, 0], ["Ru", "1b", 0, 0, 0.5], ["Al", "1c", 0.5, 0.5, 0], ["Al", "4i", 0, 0.5, 0.3143]]}}, "notes_on_the_results": {"notes": ["No lower state came from starting with parallel or opposed spins."]}, "run_times": {"relaxation_and_ground_state": ["The learned potential PET-MAD, first guess at the structure, which DFT may not use (7 atoms): 16 s on 4 vCPUs (AMD EPYC).", "r²SCAN single point, 8 runs: from 6 s (7 atoms, 256 k-points, light settings) to 18 s (14 atoms, 128 k-points, spin-polarised, light settings) on 4 vCPUs (Intel Xeon), summing to 1.7 min.", "r²SCAN single point (14 atoms, 128 k-points, spin-polarised, light settings): 11 s on 16 vCPUs (Intel Xeon).", "r²SCAN relaxation (7 atoms, 294 k-points, 6 steps): 21 s on 4 vCPUs (Intel Xeon).", "r²SCAN single point with band energies (7 atoms, 384 k-points, bands at 165 k-points): 15 s on 4 vCPUs (Intel Xeon).", "Together these used 13 vCPU-minutes."]}}